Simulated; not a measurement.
{"material": "amorphous Si₈₅Mg₉Al₆ oxide", "family": "silicate glasses and oxynitrides", "design": {"base": "Si", "second": "Mg", "second_percent": 9, "third": "Al", "third_percent": 6, "fourth": null, "fourth_percent": 0, "nitrogen": 0}, "nominal_atomic_percent": {"Al": 2.08, "Mg": 3.12, "O": 65.28, "Si": 29.51}, "method": "One cell of this glass, which learned potentials quenched from the melt and DFT then relaxed. One cell's values scatter about the glass's. Springs kept the hot anions from pairing. So fast a quench leaves more disorder than a real glass has, and the composition may really crystallise or unmix. VASP then calculated the cells in r²SCAN+rVV10 at one k-point, without spin. A cell counts as relaxed if no force is over 0.15 eV/Å. A learned potential proposes how the ions follow a strain or a field, and directions in which it slides are pinned. That can leave one cell's modulus a fifth too high. The moduli are Voigt's averages, an upper bound. Neighbours are counted within 1.32 times the cation's usual distance to its three nearest anions, and their means are over the cations. The mean bond length averages each kind of bond's median. The formation energy is from the elements' crystals and molecules, whose runs had their own cutoff and k-meshes, with no correction. The electrons' responses are plain r²SCAN's. The spectrum is of independent electrons on a finer mesh, with the empty bands raised by HSE06's shift. Tauc's line is fitted where α is 30,000 to 200,000 per cm, and no gap is given where it ends well below the cells' lowest transitions. The index is at 633 nm, from ε∞ in a finite field, with that spectrum's dispersion.", "check_against_measurements": {"summary": "Against measurements on dense films and bulk glasses of oxides and oxynitrides, this method's mean error, and its root-mean-square error in a change, were: density 1% low and 5% (45 cases); Young's modulus 18% low and 21% (29 cases); index 1% high and 3% (34 cases); dielectric constant κ 3% low and 37% (76 cases); Tauc gap 13% low and 23% (31 cases, and 1 with no value). Over amorphous materials of all sorts, they were 1% high and 2% for 50 bond lengths, and 1% high and 13% for 53 coordination numbers. No formation energy or thermal conductivity was compared.", "properties": {"density": {"bar": "met", "least_change_taken_as_resolved": "12%"}, "Young's modulus": {"bar": "missed, with an error in a change of 21% (23% among films), against a bar of 11% and 64% for predicting no change", "least_change_taken_as_resolved": "26%"}, "refractive index": {"bar": "missed, with an error in a change of 4.1% among films, against a bar of 3.5% and 19% for predicting no change", "least_change_taken_as_resolved": "7%"}, "dielectric constant κ": {"bar": "missed, with an error in a change of 37% (45% among films), against a bar of 15% and 90% for predicting no change", "least_change_taken_as_resolved": "57%"}, "Tauc gap": {"bar": "missed, with an error in a change of 23%, against a bar of 9% and 39% for predicting no change", "least_change_taken_as_resolved": "26%"}, "mean bond length": {"bar": "missed, with an error in a change of 2.7% among films, against a bar of 2% and 22% for predicting no change", "least_change_taken_as_resolved": "4%"}, "mean coordination number": {"bar": "missed, with an error in a change of 13% (15% among films), against a bar of 10% and 69% for predicting no change", "least_change_taken_as_resolved": "17%"}}}, "atoms_in_the_cell": {"Al": 2, "Mg": 3, "O": 64, "Si": 29}, "density_g_per_cm3": 2.613, "youngs_modulus_gpa": 91.214, "mean_coordination": 4.118, "mean_bond_length_angstrom": 1.679, "formation_energy_ev_per_atom": -2.944, "bulk_modulus_gpa": 60.297, "shear_modulus_gpa": 36.548, "failures": [], "structure_from_the_learned_potential": {"cubic_cell_side_angstrom": 10.789, "positions_angstrom": {"Al": [[0.072, 5.29, 9.142], [4.946, 9.658, 4.895]], "Mg": [[10.576, 4.611, 1.705], [9.053, 4.325, 7.64], [7.948, 7.032, 7.986]], "O": [[5.944, 7.372, 8.513], [8.478, 1.164, 5.399], [2.972, 8.452, 2.021], [0.792, 7.033, 2.794], [3.01, 4.341, 9.855], [8.707, 5.685, 1.52], [0.045, 1.393, 10.728], [10.616, 8.498, 4.835], [4.287, 4.106, 1.396], [10.287, 3.487, 9.151], [5.162, 8.595, 6.314], [8.19, 9.396, 5.527], [5.578, 8.405, 0.498], [4.815, 1.512, 0.896], [4.089, 1.752, 6.065], [0.186, 5.004, 7.38], [0.879, 7.192, 8.861], [8.936, 7.197, 3.468], [7.988, 0.931, 1.511], [9.466, 7.891, 7.236], [3.313, 10.255, 5.058], [9.709, 7.915, 10.468], [5.88, 0.513, 9.514], [6.477, 6.903, 2.409], [4.324, 3.74, 7.581], [2.545, 6.015, 1.173], [10.582, 5.807, 4.864], [3.582, 1.744, 9.345], [1.809, 10.784, 1.407], [1.77, 0.84, 6.883], [8.072, 10.132, 10.194], [6.084, 0.128, 5.286], [7.384, 5.158, 4.049], [5.456, 3.395, 9.991], [2.143, 4.757, 5.566], [8.362, 1.796, 9.466], [5.333, 9.113, 3.244], [7.448, 6.827, 10.447], [6.739, 3.233, 1.589], [2.241, 1.707, 4.268], [2.052, 9.232, 7.494], [7.523, 5.539, 6.816], [10.752, 2.505, 4.913], [0.216, 9.931, 8.985], [0.09, 1.367, 2.653], [7.619, 9.182, 1.872], [1.513, 8.613, 0.002], [3.481, 7.28, 8.208], [8.621, 2.821, 3.341], [1.068, 3.755, 2.788], [3.699, 10.141, 10.637], [1.568, 7.011, 6.349], [7.566, 0.089, 7.606], [4.479, 6.164, 6.151], [3.237, 6.417, 3.747], [8.769, 3.71, 5.786], [9.239, 3.145, 0.822], [10.015, 10.105, 1.257], [10.656, 5.612, 0.075], [10.424, 10.304, 6.549], [4.801, 6.095, 10.521], [6.346, 3.339, 5.916], [9.077, 5.746, 9.094], [4.321, 4.07, 4.753]], "Si": [[10.457, 7.172, 3.974], [7.496, 0.008, 5.957], [4.474, 0.727, 10.286], [4.793, 7.371, 7.229], [9.064, 6.371, 10.695], [9.17, 2.449, 4.829], [0.861, 5.582, 6.051], [4.739, 3.194, 6.07], [0.304, 0.532, 1.313], [3.527, 5.443, 5.022], [0.916, 10.378, 7.501], [5.909, 7.21, 10.223], [7.459, 0.437, 9.16], [4.064, 3.292, 9.098], [3.639, 5.176, 0.357], [0.265, 8.5, 9.794], [8.133, 2.481, 1.859], [2.007, 7.667, 7.728], [7.834, 6.194, 2.86], [2.569, 9.49, 0.831], [8.419, 10.231, 0.994], [2.403, 6.992, 2.47], [5.352, 3.041, 0.814], [9.646, 8.955, 6.079], [7.359, 4.568, 5.565], [9.704, 2.417, 10.181], [6.164, 8.475, 2.061], [2.808, 0.887, 5.561], [0.951, 2.408, 3.614]]}}, "structure_relaxed_by_dft": {"cubic_cell_side_angstrom": 10.769, "positions_angstrom": {"Al": [[0.086, 5.273, 9.126], [4.933, 9.648, 4.889]], "Mg": [[10.55, 4.59, 1.699], [9.043, 4.315, 7.638], [7.939, 7.019, 7.991]], "O": [[5.933, 7.36, 8.502], [8.467, 1.173, 5.395], [2.983, 8.441, 2.016], [0.788, 7.047, 2.791], [2.982, 4.344, 9.827], [8.69, 5.663, 1.524], [0.051, 1.383, 10.708], [10.598, 8.493, 4.834], [4.254, 4.093, 1.398], [10.279, 3.475, 9.132], [5.164, 8.583, 6.3], [8.169, 9.384, 5.49], [5.571, 8.398, 0.498], [4.798, 1.497, 0.89], [4.083, 1.75, 6.071], [0.197, 4.99, 7.364], [0.872, 7.175, 8.838], [8.91, 7.189, 3.465], [7.973, 0.924, 1.503], [9.441, 7.896, 7.234], [3.299, 10.23, 5.064], [9.685, 7.899, 10.461], [5.869, 0.509, 9.483], [6.455, 6.885, 2.405], [4.313, 3.753, 7.563], [2.52, 6.009, 1.169], [10.558, 5.799, 4.85], [3.567, 1.742, 9.316], [1.824, 0.001, 1.398], [1.761, 0.851, 6.882], [8.061, 10.098, 10.174], [6.065, 0.149, 5.267], [7.362, 5.141, 4.044], [5.432, 3.395, 9.977], [2.146, 4.726, 5.536], [8.348, 1.784, 9.441], [5.321, 9.099, 3.248], [7.431, 6.791, 10.43], [6.717, 3.227, 1.591], [2.25, 1.71, 4.265], [2.032, 9.211, 7.464], [7.503, 5.546, 6.81], [10.744, 2.521, 4.909], [0.219, 9.918, 8.975], [0.102, 1.368, 2.655], [7.612, 9.151, 1.877], [1.511, 8.59, 0.004], [3.475, 7.267, 8.192], [8.615, 2.826, 3.333], [1.079, 3.762, 2.78], [3.692, 10.107, 10.586], [1.58, 6.983, 6.323], [7.554, 0.071, 7.583], [4.472, 6.15, 6.137], [3.231, 6.408, 3.735], [8.761, 3.718, 5.781], [9.22, 3.136, 0.815], [10.008, 10.079, 1.267], [10.643, 5.593, 0.08], [10.391, 10.305, 6.544], [4.782, 6.085, 10.51], [6.346, 3.328, 5.927], [9.069, 5.731, 9.076], [4.337, 4.061, 4.732]], "Si": [[10.433, 7.171, 3.967], [7.478, 0.015, 5.936], [4.461, 0.72, 10.252], [4.79, 7.359, 7.215], [9.053, 6.348, 10.684], [9.162, 2.457, 4.823], [0.865, 5.555, 6.027], [4.737, 3.189, 6.06], [0.316, 0.529, 1.317], [3.53, 5.429, 5.0], [0.908, 10.367, 7.494], [5.896, 7.192, 10.209], [7.447, 0.424, 9.138], [4.043, 3.293, 9.076], [3.612, 5.167, 0.357], [0.259, 8.48, 9.779], [8.112, 2.476, 1.855], [2.0, 7.647, 7.705], [7.814, 6.178, 2.859], [2.575, 9.47, 0.821], [8.411, 10.2, 0.996], [2.394, 6.987, 2.462], [5.326, 3.031, 0.821], [9.619, 8.952, 6.068], [7.346, 4.566, 5.564], [9.69, 2.403, 10.157], [6.149, 8.459, 2.063], [2.802, 0.888, 5.563], [0.965, 2.415, 3.61]]}}, "run_times": ["melt and quench on the learned potential PET-MAD-S 1.6 (with VASP's single points, to correct its pressure), 6 runs (98 to 101 atoms): 2,802 to 8,162 s each on 4 vCPUs (AMD EPYC, Intel Xeon).", "r²SCAN+rVV10 relaxation in VASP, 6 runs (98 to 101 atoms): 213 to 721 s each on 16 vCPUs (AMD EPYC, Intel Xeon).", "r²SCAN response to a field in VASP, 4 runs (98 to 101 atoms): 830 to 1,551 s each on 16 vCPUs (AMD EPYC, Intel Xeon).", "r²SCAN response to a field in VASP (again, by damped steps, as the Born charges had missed their sum rule), 3 runs (98 to 101 atoms): 1,758 to 3,102 s each on 16 vCPUs (AMD EPYC).", "r²SCAN+rVV10 force constants in VASP, 4 runs (98 to 101 atoms): 438 to 857 s each on 16 vCPUs (AMD EPYC, Intel Xeon).", "r²SCAN+rVV10 elastic constants in VASP, 6 runs (98 to 101 atoms): 846 to 1,231 s each on 16 vCPUs (AMD EPYC).", "HSE06 levels in VASP, 4 runs (98 to 101 atoms): 142 to 183 s each on 16 vCPUs (AMD EPYC, Intel Xeon).", "r²SCAN optical spectrum in VASP, 4 runs (98 to 101 atoms): 444 to 1,250 s each on 16 vCPUs (AMD EPYC)."]}